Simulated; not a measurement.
{"formula": "CsRbMn2Br6", "space_group": "C2/c", "property": "relaxed structure and formation energy", "method": {"name": "r²SCAN+U+rVV10 (U = 1.7 eV on Mn)", "program": "dft", "known_error": "On oxides and halides with a U in our tests, it missed measured formation enthalpies by 0.03 eV per atom and volumes by 2% on average. Its competing phases and elements may have used any of our builds. Put on one zero, their energies agreed within 0.13 meV per atom in nine of ten, but about one magnetic run in fifty ended in another state."}, "notes": ["A learned potential took the relaxation's first steps, and DFT finished it. No distortion of lower symmetry was looked for, except any that an order of spins or orbitals brings, so the crystal may be unstable against one.", "The hull is built from a list of measured and predicted phases of these elements, in the same method. Most of those were relaxed by a learned potential and then loosely by DFT, which in a few left the potential's cell as it was.", "The energies of the metals with a U, and of O₂, F₂ and Cl₂, each have a shift that is fitted to measured formation enthalpies.", "A label such as Br1 counts that element's sites, in the structure's order.", "The formation energy is relative to bcc Cs, bcc Rb, Mn's fitted energy and solid Br₂.", "Our list of phases has no other structure of this formula, so none was compared.", "In our tests on five chlorides and bromides, the gap in r²SCAN with a U was up to 1.5 eV too narrow.", "r²SCAN+U+rVV10 can choose the wrong magnetic order, or give one to a crystal that really has none."], "caution": "Some of these results are doubtful; see the notes after them.", "values": {"formation_energy_eV_per_atom": -1.513, "energy_above_hull_meV_per_atom": 101, "band_gap_eV": 4.19, "gap_is_direct": true, "least_direct_gap_eV": 4.19, "density_g_per_cm3": 3.52, "volume_Å3_per_atom": 38.06, "magnetic_order": "antiferromagnetic", "kind_of_order_is_decided_in_this_method": true, "net_moment_μB_per_formula_unit": 0.0, "dimensions_of_bonding": 3, "is_polar": false, "nearest_neighbours_Å": {"Mn–Br": 2.46, "Rb–Br": 3.27, "Cs–Br": 3.63}, "neighbours": {"Cs": "8 Br at 3.63 to 3.81 Å", "Rb": "6 Br (2 at 3.27 and 4 at 3.33 Å) [RbBr₆ octahedron, angles 74 to 118°]", "Mn": "4 Br (2 at 2.46 and 2 at 2.60 Å) [MnBr₄ tetrahedron, angles 101 to 116°]", "Br1": "1 Mn at 2.46 Å, 2 Rb at 3.33 Å and 1 Cs at 3.67 Å", "Br2": "1 Mn at 2.46 Å, 1 Rb at 3.27 Å and 1 Cs at 3.63 Å", "Br3": "2 Mn at 2.60 Å (122° apart) and 2 Cs at 3.79 and 3.81 Å"}, "lowest_mixture_of_other_formulas": [{"formula": "CsMnBr3", "space_group": "P6_3/mmc", "share_of_atoms": 0.5, "formation_energy_eV_per_atom": -1.643, "structure_is_from": "the Materials Project"}, {"formula": "RbMnBr3", "space_group": "Pnma", "share_of_atoms": 0.5, "formation_energy_eV_per_atom": -1.585, "structure_is_by_analogy": true}], "energy_above_that_mixture_meV_per_atom": 101}, "structure": {"cell": {"a": 15.293, "b": 13.234, "c": 7.779, "beta": 104.75}, "sites": [["Cs", "4e", 0, 0.1802, 0.25], ["Rb", "4e", 0, 0.6127, 0.25], ["Mn", "8f", 0.218, 0.089, 0.746], ["Br", "8f", 0.1156, 0.4123, 0.172], ["Br", "8f", 0.1641, 0.2602, 0.6512], ["Br", "8f", 0.1415, 0.0353, -0.0059]], "relaxed_in": "r²SCAN+U+rVV10 (U = 1.7 eV on Mn)", "before_relaxation": {"source": "a calculated one from the Alexandria database", "space_group": "C2/c", "cell": {"a": 15.131, "b": 14.625, "c": 7.898, "beta": 102.79}, "sites": [["Cs", "4e", 0, 0.1774, 0.25], ["Rb", "4e", 0, 0.6011, 0.25], ["Mn", "8f", 0.2153, 0.0864, 0.7574], ["Br", "8f", 0.1181, 0.4067, 0.1766], ["Br", "8f", 0.1459, 0.2351, 0.669], ["Br", "8f", 0.1469, 0.0274, 0.0106]]}}, "notes_on_the_results": {"notes": ["The crystal's relaxation moved far from the starting structure.", "Through its 4 Br, Mn shares corners with 2 Mn (Mn–Br–Mn 122°). That count leaves out Cs and Rb.", "Occupations of the d shells' natural orbitals, out of 1 for each spin, with U = 1.7 eV on Mn: Mn, majority 1.00 × 4, 0.99 and minority 0.08, 0.07, 0.06, 0.03 × 2.", "The band gap is direct, at Γ."]}, "run_times": {"relaxation_and_ground_state": ["The learned potential PET-OMat, first guess at the structure, which DFT may not use (20 atoms): 6 s on 4 vCPUs (AMD EPYC).", "r²SCAN+U+rVV10 single point, 17 runs (spin-polarised): from 7 s (20 atoms, 12 k-points, light settings) to 32 s (40 atoms, 20 k-points, light settings) on 16 vCPUs (Intel Xeon), summing to 4.9 min.", "r²SCAN+U+rVV10 relaxation, 4 runs (20 atoms, spin-polarised): from 17 s (12 k-points, 2 steps) to 74 s (60 k-points, 5 steps) on 16 vCPUs (Intel Xeon), summing to 2.8 min.", "r²SCAN+U+rVV10 single point with band energies, 2 runs (20 atoms, 60 k-points, spin-polarised): 39 s (bands at 5 k-points) and 1.9 min (bands at 60 k-points) on 16 vCPUs (Intel Xeon).", "Together these used 2.7 vCPU-hours."]}}